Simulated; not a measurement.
{"formula": "ScRu3Al2", "space_group": "Cmmm", "property": "orbital make-up of the electronic states", "method": {"name": "r²SCAN, with Löwdin's projections of the states", "program": "our DFT code", "known_error": "In our tests on 61 crystals, our DFT code and VASP agreed within 0.05 eV on a centre and 1 point on a share nine times in ten, but another choice of orbitals often changes a share by 10 to 60% of itself, and typically moves a centre by 0.1 eV, or by 0.3 for an early metal's d and 0.7 for a metal's p."}, "notes": ["Our DFT code projects the states on free atoms' orbitals, made orthogonal by Löwdin's method, and our own script averages over energy, so counts and shares are approximate.", "A shell's centre is the mean energy of the middle 80% of its filled states, over all its element's atoms, and its marks are the means around their 10% and 90% points. Its count includes its share of the bonds, so a formally empty shell has one too.", "Energies are from the Fermi level, and states are counted down to −12 eV, or −17 for Sc 3d and Al 3p. A shell may have gaps between its marks, so its centre is a mean and needn't be a level. Weight in a distant band can pull a mark far out, and the centre too.", "Densities of states are of both spins, and are converged to about 5%, except beside narrow peaks and in dips. Those at the Fermi level are averaged over about 0.1 eV, so beside a steep edge they take in its tail.", "The rest of the states lies in shells that aren't named, such as most elements' outer s, or in no orbital, as between the atoms. Most metals' empty p shells aren't projected on, so their neighbours' counts and shares take in part of that weight.", "The d shell of Sc is wide enough to take in part of the neighbours' states, so its weight in the filled states and at the Fermi level can be too high."], "caution": "The crystal's structure or ground state is in some doubt; see the notes after the results.", "structure": {"cell": {"a": 4.302, "b": 12.923, "c": 3.088}, "sites": [["Sc", "2a", 0, 0, 0], ["Ru", "2c", 0.5, 0, 0.5], ["Ru", "4j", 0, 0.1775, 0.5], ["Al", "4i", 0, 0.3367, 0]], "relaxed_in": "r²SCAN", "starting_structure": "a calculated one from the Alexandria database"}, "values": {"filled_shells": {"Sc 3d": {"electrons_per_atom": 1.8, "centre_eV": -2.15, "lower_mark_eV": -4.3, "upper_mark_eV": -0.6}, "Ru 4d": {"electrons_per_atom": 7.5, "centre_eV": -1.98, "lower_mark_eV": -4.1, "upper_mark_eV": -0.5}, "Al 3p": {"electrons_per_atom": 2.1, "centre_eV": -3.19, "lower_mark_eV": -6.1, "upper_mark_eV": -0.7}}, "states_at_the_fermi_level_per_eV_per_atom": 0.83, "mean_states_per_eV_per_atom_in_ranges_from_the_fermi_level": {"−1.5 to 0 eV": 1.25, "−0.3 to 0 eV": 0.95, "0 to 0.3 eV": 0.64, "0 to 1.5 eV": 0.31}, "shares_at_the_fermi_level_percent": {"Ru 4d": 78, "Al 3p": 9, "Sc 3d": 5, "the rest": 7}, "states_at_the_fermi_level_per_eV_per_atom_of_its_element": {"Sc 3d": 0.27, "Ru 4d": 1.29, "Al 3p": 0.23}}, "ground_state": {"method": "r²SCAN", "program": "our DFT code", "energy_above_hull_meV_per_atom": 9, "magnetic_order": "ferromagnetic", "kind_of_order_is_decided_in_this_method": false}, "notes_on_the_results": {"notes": ["Within 1.5 eV of the Fermi level the density of states, per eV and atom and averaged over about 0.1 eV, is highest (1.48) at −1.35 eV. Within 1.5 eV of the Fermi level it is lowest (0.16) at the upper end of that range.", "The remaining notes are on the crystal's structure and ground state.", "The magnetic order is undecided, since the lowest states are too close to rank with confidence. DFT often gives a metal weak moments that the real one lacks, so this one's may not be real."]}, "run_times": {"this_property": ["Our DFT code, r²SCAN single point with density of states, 2 runs (6 atoms, 5,376-point k-mesh for the density of states, spin-polarised): 48 s (972 k-points) and 89 s (2,873 k-points) on 16 vCPUs (AMD EPYC)."]}}